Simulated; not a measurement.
{"formula": "Ti5NiPd4", "space_group": "P4/mmm", "property": "orbital make-up of the electronic states", "method": {"name": "r²SCAN, with Löwdin's projections of the states", "program": "our DFT code", "known_error": "In our tests on 61 crystals, our DFT code and VASP agreed within 0.05 eV on a centre and 1 point on a share nine times in ten, but another choice of orbitals often changes a share by 10 to 60% of itself, and typically moves a centre by 0.1 eV, or by 0.3 for an early metal's d and 0.7 for a metal's p."}, "notes": ["Our DFT code projects the states on free atoms' orbitals, made orthogonal by Löwdin's method, and our own script averages over energy, so counts and shares are approximate.", "A shell's centre is the mean energy of the middle 80% of its filled states, over all its element's atoms, and its marks are the means around their 10% and 90% points. Its count includes its share of the bonds, so a formally empty shell has one too.", "Energies are from the Fermi level, and states are counted down to −12 eV, or −17 for Ti 3d. A shell may have gaps between its marks, so its centre is a mean and needn't be a level. Weight in a distant band can pull a mark far out, and the centre too.", "Densities of states are of both spins, and are converged to about 5%, except beside narrow peaks and in dips. Those at the Fermi level are averaged over about 0.1 eV, so beside a steep edge they take in its tail.", "The rest of the states lies in shells that aren't named, such as most elements' outer s, or in no orbital, as between the atoms. Most metals' empty p shells aren't projected on, so their neighbours' counts and shares take in part of that weight.", "The remaining notes are on the crystal's structure and ground state.", "r²SCAN can give a metal moments that are too large, or that the real one lacks, and can choose the wrong order."], "caution": "The crystal's structure or ground state is in some doubt; see the notes after the results.", "values": {"filled_shells": {"Ti 3d": {"electrons_per_atom": 2.8, "centre_eV": -1.86, "lower_mark_eV": -4.6, "upper_mark_eV": -0.2}, "Ni 3d": {"electrons_per_atom": 8.8, "centre_eV": -2.55, "lower_mark_eV": -3.6, "upper_mark_eV": -1.4}, "Pd 4d": {"electrons_per_atom": 9.2, "centre_eV": -3.85, "lower_mark_eV": -5.1, "upper_mark_eV": -2.3}}, "states_at_the_fermi_level_per_eV_per_atom": 0.89, "mean_states_per_eV_per_atom_in_ranges_from_the_fermi_level": {"−1.5 to 0 eV": 0.8, "−0.3 to 0 eV": 0.89, "0 to 0.3 eV": 0.92, "0 to 1.5 eV": 1.09}, "shares_at_the_fermi_level_percent": {"Ti 3d": 69, "Pd 4d": 10, "Ni 3d": 8, "the rest": 13}, "states_at_the_fermi_level_per_eV_per_atom_of_its_element": {"Ti 3d": 1.23, "Ni 3d": 0.67, "Pd 4d": 0.23}}, "structure": {"cell": {"a": 2.828, "c": 18.769}, "sites": [["Ti", "1a", 0, 0, 0], ["Ti", "2g", 0, 0, 0.2054], ["Ti", "2g", 0, 0, 0.4111], ["Ni", "1d", 0.5, 0.5, 0.5], ["Pd", "2h", 0.5, 0.5, 0.1029], ["Pd", "2h", 0.5, 0.5, 0.3081]], "relaxed_in": "r²SCAN", "starting_structure": "a calculated one from the Alexandria database"}, "ground_state": {"method": "r²SCAN", "program": "our DFT code", "energy_above_hull_meV_per_atom": 26, "magnetic_order": "ferrimagnetic", "kind_of_order_is_decided_in_this_method": false}, "notes_on_the_results": {"notes": ["Within 1.5 eV of the Fermi level the density of states, per eV and atom and averaged over about 0.1 eV, is highest (1.33) at +1.05 eV. Within 1.5 eV of the Fermi level it is lowest (0.60) at the lower end of that range.", "The remaining notes are on the crystal's structure and ground state.", "The magnetic order is undecided, since the lowest states are too close to rank with confidence."]}, "run_times": {"this_property": ["Our DFT code, r²SCAN single point with density of states (10 atoms, 507 k-points, 2,116-point k-mesh for the density of states, spin-polarised): 46 s on 16 vCPUs (AMD EPYC)."]}}